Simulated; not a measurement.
{"title": "SiH₂Cl* → SiHCl* + H*, at the two atoms of one dimer (Si–SiH₂Cl and Ge–Cl) on Si(001)-2×1", "sort": "decomposition of an adsorbed fragment", "process": "epitaxy on Si from the vapour, or its doping, pretreatment or contamination", "equation": "SiH₂Cl* → SiHCl* + H*", "surface": "Si(001)-2×1: rows of dimers, eight to a cell. It is clean but for the reacting site. The site is the two atoms of one dimer (Si and Ge), of which the first bears SiH₂Cl and the second Cl. In the equation, * marks a group on the surface.", "series": [{"series": "decomposition of an adsorbed fragment, as the site's atoms change (reaction: SiH₂Cl* → SiHCl* + H*; crystal: Si; face: (001)-2×1; cover of the other sites: none; site: the two atoms of one dimer; other atom's group: Cl)", "what_changes": "the site's atoms", "here": "at the two atoms of one dimer (Si–SiH₂Cl and Ge–Cl)"}, {"series": "decomposition of an adsorbed fragment, as the reaction changes (crystal: Si; face: (001)-2×1; cover of the other sites: none; other atom's group: Cl; at the two atoms of one dimer (Si–SiH₂Cl and Ge–Cl))", "what_changes": "the reaction", "here": "SiH₂Cl* → SiHCl* + H*"}], "method": {"slab": "The slab has 7 atomic layers, and was built at the bulk's r²SCAN+rVV10 lattice constants. Its lowest two layers are held, as is the underside's ending of H. The top's reconstruction and cover were chosen, and weren't tested against others. For this record DFT relaxed all but the 64 held atoms of the slab's 149 (GeSi₁₁₂H₃₄Cl₂), in a periodic cell of 15.37 by 15.37 Å at 90° (2.36 nm²) that is 25 Å high.", "dft": "Plane-wave PAW DFT in our DFT code, with a cutoff of 510 eV (around which the plane waves fade out), the single k-point (0.25, 0.25), Gaussian smearing of 0.02 eV and a dipole correction. Structures were converged on r²SCAN+rVV10's own forces, to 0.03 eV/Å unless a doubt says otherwise, by our optimiser, in which a learned potential only chooses the next point. Each energy is then a single point with a search for lower electronic states, magnetic ones included. The values in HSE06-D3(BJ), rev-vdW-DF2 and RPBE are such single points on r²SCAN+rVV10's structures, and not those methods' own minima or saddles. RPBE has no dispersion term, so can put a state that dispersion binds, as it does a large adsorbed molecule, far too high.", "search": "Paths were searched with the potential PET-MAD (PET-MAD-S 1.6, learned from r²SCAN without spin), with D3(BJ) added. From 13 choices of reacting atoms it relaxed 109 poses with the bonds half made, tried to climb from 20 of them to saddles, and drove the bonds from 26 other starts, and found 3 paths, repeats included. The choices were of these sorts: the group's H moves to a surface Si atom that is two bonds from its site, and its Si atom bonds to a surface Ge atom that is bonded to its site; the group's H moves to a surface Si atom that is two bonds from its site, and its Si atom bonds to a surface Si atom that is two bonds from its site; the group's H moves to a surface Si atom that is two bonds from its site, and its Si atom bonds to a surface Si atom that is three or more bonds from its site; the group's H moves to a surface Si atom that is three or more bonds from its site, and its Si atom bonds to a surface Ge atom that is bonded to its site; the group's H moves to a surface Si atom that is three or more bonds from its site, and its Si atom bonds to a surface Si atom that is two bonds from its site; the group's H moves to a surface Si atom that is three or more bonds from its site, and its Si atom bonds to a surface Si atom that is three or more bonds from its site. 2 of the lowest paths were then tried in DFT. The record gives one that runs downhill from the gas if there is one, and otherwise the lowest, preferring those without side reactions. Each saddle has a negative curvature in DFT, and was followed down on both sides. A lower path, or another reaction altogether, may exist.", "zero_point_terms": "They are harmonic, from the vibrations of 13 atoms at and around the reacting bonds, with all the others held. Each is for r²SCAN+rVV10's own states, and needn't suit a method whose value is between others.", "warnings": "The optimiser's points go through the program's interface for dynamics, which can warn of a trajectory's energy whenever the search jumps to an unrelated structure. A real change of electronic state at a given structure shows against its single point, and is then listed as a doubt."}, "known_errors": ["This sort of step missed our check against measurements. Against a barrier that we estimated from the measured lifetime of SiH₃ on Si(001) and an assumed prefactor, with zero-point terms added and the lowest of our mechanisms, r²SCAN+rVV10 was 0.34 eV too low (36% of its size). On the same structures the error was 0.34 eV (37%) in HSE06-D3(BJ), 0.53 eV (56%) in rev-vdW-DF2, 0.40 eV (43%) in RPBE.", "In 94 random steps of this kind, a second search with two to four times the tries found a path more than 0.1 eV lower, or one with no barrier, in 6, where barriers averaged 1.0 eV. Six slower ones hadn't ended, and neither search can find a mechanism that wasn't among its routes.", "On our structures, mostly of non-metals, VASP's single points repeated 133 of r²SCAN+rVV10's barriers to 0.008 eV on average (1% of their mean size), and 159 reaction energies to 0.012 eV (1%). A finer k-mesh moved such values by under 0.01 eV on average (under 1%), and by 0.17 eV at most.", "Energies are electronic ones, extrapolated to no smearing, with no zero-point, thermal or entropy terms and no spin–orbit coupling. They hold for this slab and coverage, and the slab's size wasn't varied for this case."], "doubts": ["Some of these results are doubtful; see the notes after them."], "reacting_bonds": {"site_and_mechanism": "the group's H moves to a surface Si atom that is three or more bonds from its site, and its Si atom bonds to a surface Si atom that is two bonds from its site", "bonds_to_form": ["H149–Si10", "Si146–Si15"], "bonds_to_break": ["Si146–H149"]}, "outcome": "Two saddles were found on the path.", "values": [{"quantity": "barrier", "definition": "The energy of saddle 1 less that of the surface before the step. It's the path's largest rise from a minimum to a later saddle. The path itself starts 0.26 eV above the latter, and no barrier between those two was calculated.", "eV": {"r²SCAN+rVV10": 0.94, "HSE06-D3(BJ)": 1.06, "rev-vdW-DF2": 1.05, "RPBE": 1.13}, "agreement": "The slab's 3 methods with dispersion span 0.12 eV, or 13% of r²SCAN+rVV10's value.", "zero_point_term_to_add_eV": {"r²SCAN+rVV10": -0.1}}, {"quantity": "reverse barrier", "definition": "The energy of saddle 1 less that of the path's end. It's the largest such rise on the way back from the path's end.", "eV": {"r²SCAN+rVV10": 1.54, "HSE06-D3(BJ)": 1.53, "rev-vdW-DF2": 1.31, "RPBE": 1.33}, "agreement": "The slab's 3 methods with dispersion span 0.23 eV, or 15% of r²SCAN+rVV10's value.", "zero_point_term_to_add_eV": {"r²SCAN+rVV10": -0.11}}, {"quantity": "reaction energy", "definition": "The energy of the path's end less that of the surface before the step. It's negative where the step releases energy. The product is the minimum in which this path ends, and may not be the lowest.", "eV": {"r²SCAN+rVV10": -0.6, "HSE06-D3(BJ)": -0.47, "rev-vdW-DF2": -0.26, "RPBE": -0.2}, "agreement": "The slab's 3 methods with dispersion agree on the sign, and span 0.34 eV, or 57% of r²SCAN+rVV10's value. RPBE, without dispersion, has the same sign as r²SCAN+rVV10.", "zero_point_term_to_add_eV": {"r²SCAN+rVV10": 0.01}}, {"quantity": "reaction energy to the lowest product found", "definition": "The same equation's energy, to the lowest product of a separate search over sites and conformers, which was built by rule and relaxed by DFT. No path to that product was calculated. This case's series take this value. Its route or site, before it relaxed: the group's Si atom bridges to a Si atom of the next dimer along the row, and what it loses takes that dimer's other atom. In it Si15 is bonded to Si27, Si16, Si146 and Si31; Si16 is bonded to H148, Si28, Si32 and Si15; Si146 is bonded to H149, Cl147, Si11 and Si15; H148 is bonded to Si16.", "eV": {"r²SCAN+rVV10": -0.88, "HSE06-D3(BJ)": -0.8, "rev-vdW-DF2": -0.73, "RPBE": -0.77}, "agreement": "The slab's 3 methods with dispersion agree on the sign, and span 0.15 eV, or 17% of r²SCAN+rVV10's value. RPBE, without dispersion, has the same sign as r²SCAN+rVV10."}], "rate_constants": {"about": "log₁₀ of rates in s⁻¹ over one saddle at one site, by harmonic transition-state theory. Each takes its method's energies, and r²SCAN+rVV10's quantum vibrations of the atoms that the zero-point terms cover, with those under 50 cm⁻¹ raised to that. The spread is that of the methods with dispersion. It isn't the whole error, since tunnelling, other paths, anharmonic motion and the other atoms' entropy are left out. None is given where a barrier is too low for the theory, or from a molecule that the method binds by under 3kT. They haven't been checked against measurements, and aren't rates of growth or etching.", "tables": [{"of": "From the surface before the step over saddle 1.", "rates": [{"celsius": 400, "log10_per_second": {"r²SCAN+rVV10": 6.3, "HSE06-D3(BJ)": 5.3, "rev-vdW-DF2": 5.5, "RPBE": 4.8}, "spread_in_decades": 1.0}, {"celsius": 600, "log10_per_second": {"r²SCAN+rVV10": 7.8, "HSE06-D3(BJ)": 7.1, "rev-vdW-DF2": 7.2, "RPBE": 6.7}, "spread_in_decades": 0.7}, {"celsius": 800, "log10_per_second": {"r²SCAN+rVV10": 8.7, "HSE06-D3(BJ)": 8.1, "rev-vdW-DF2": 8.2, "RPBE": 7.8}, "spread_in_decades": 0.6}, {"celsius": 1000, "log10_per_second": {"r²SCAN+rVV10": 9.4, "HSE06-D3(BJ)": 8.9, "rev-vdW-DF2": 9.0, "RPBE": 8.6}, "spread_in_decades": 0.5}]}, {"of": "Backwards from the path's end over saddle 1.", "rates": [{"celsius": 400, "log10_per_second": {"r²SCAN+rVV10": 2.9, "HSE06-D3(BJ)": 2.9, "rev-vdW-DF2": 4.6, "RPBE": 4.4}, "spread_in_decades": 1.7}, {"celsius": 600, "log10_per_second": {"r²SCAN+rVV10": 5.4, "HSE06-D3(BJ)": 5.4, "rev-vdW-DF2": 6.7, "RPBE": 6.6}, "spread_in_decades": 1.3}, {"celsius": 800, "log10_per_second": {"r²SCAN+rVV10": 7.0, "HSE06-D3(BJ)": 7.0, "rev-vdW-DF2": 8.1, "RPBE": 8.0}, "spread_in_decades": 1.1}, {"celsius": 1000, "log10_per_second": {"r²SCAN+rVV10": 8.1, "HSE06-D3(BJ)": 8.1, "rev-vdW-DF2": 9.0, "RPBE": 8.9}, "spread_in_decades": 0.9}]}]}, "notes": ["The search met a form of the surface 0.05 eV below the one that it began from, and energies count from the lower. A state that doesn't share that form may be too high by about as much.", "HSE06-D3(BJ)'s values are less sure, since the program warned of the surface before the step, saddle 1, saddle 2 and the path's end (dispersion reference change)."], "states": {"about": "All of these are r²SCAN+rVV10's, unless a key names another method. An atom's number is its place in the cell, and a bonded neighbour is any atom within about 1.3 times the sum of the covalent radii, which at a saddle can be a mere contact. Energies count from the surface before the step, with any arriving gas far away. An imaginary wavenumber is from DFT's curvature along a direction that the optimiser's model gave, so its size is a lower limit. Stiff vibrations are the harmonic ones above 1300 cm⁻¹, of the atoms around the reacting bonds alone. Bader's charges are left out where their basins were doubtful, and on a slab with covalent bonds between like atoms, where their signs can mislead. Löwdin's are on another scale, and are too positive by the electrons that their orbitals miss, as their mean shows. Atoms' moments are Hirshfeld's. A slab's gap and edges are those of the whole thin slab at its k-points, surface states and underside included, so they aren't the material's own. Those points omit Γ, so they can overstate even the slab's gap, and serve only to compare states. The dipole is the whole cell's, and is positive where its positive end is on top.", "in_order": [{"state": "the surface before the step", "is": "a minimum", "energy_eV": 0.0, "lengths_Å": {"H149–Si10": 6.23, "Si146–Si15": 4.81, "Si146–H149": 1.48}, "stiff_vibrations_per_cm": [2220, 2237], "bonded_neighbours_Å": {"Si10": "Si26 2.33, Si22 2.33, Si9 2.34", "Si15": "Si16 2.32, Si31 2.33, Si27 2.34", "Si146": "H149 1.48, H148 1.48, Cl147 2.08, Si11 2.33", "H149": "Si146 1.48"}, "loewdin_charges_e": {"Si10": 0.25, "Si15": 0.23, "Si146": 0.65, "H149": -0.06, "mean of all atoms": 0.04}, "gap_eV": {"r²SCAN+rVV10": 0.65, "HSE06-D3(BJ)": 1.03}, "band_edges_from_the_vacuum_eV": {"r²SCAN+rVV10": {"highest_filled": -5.43, "lowest_empty": -4.78}, "HSE06-D3(BJ)": {"highest_filled": -5.61, "lowest_empty": -4.58}}, "dipole_e_Å": -0.43}, {"state": "the path's start", "is": "a minimum", "energy_eV": 0.26, "lengths_Å": {"H149–Si10": 3.72, "Si146–Si15": 4.74, "Si146–H149": 1.48}}, {"state": "saddle 1", "is": "a saddle", "energy_eV": 0.94, "lengths_Å": {"H149–Si10": 1.64, "Si146–Si15": 4.61, "Si146–H149": 1.98}, "angles_deg": {"Si146–H149–Si10": 150, "H149–Si146–Si15": 102}, "imaginary_wavenumber_per_cm": 796, "stiff_vibrations_per_cm": [2188], "bonded_neighbours_Å": {"Si10": "H149 1.64, Si22 2.35, Si26 2.35, Si9 2.43", "Si15": "Si16 2.29, Si27 2.39, Si31 2.39", "Si146": "H148 1.49, Cl147 2.07, Si11 2.35", "H149": "Si10 1.64"}, "loewdin_charges_e": {"Si10": 0.14, "Si15": -0.12, "Si146": 0.55, "H149": -0.07, "mean of all atoms": 0.04}, "moments_muB": {"cell": -2.0, "Si9": -0.61, "Si146": -0.33, "Si10": -0.24}, "gap_eV": {"r²SCAN+rVV10": 0.58, "HSE06-D3(BJ)": 0.89}, "dipole_e_Å": -0.4}, {"state": "intermediate 1", "is": "a minimum", "energy_eV": 0.6, "lengths_Å": {"H149–Si10": 1.49, "Si146–Si15": 4.74, "Si146–H149": 3.78}}, {"state": "saddle 2", "is": "a saddle", "energy_eV": 0.75, "lengths_Å": {"H149–Si10": 1.49, "Si146–Si15": 3.58, "Si146–H149": 4.11}, "angles_deg": {"Si146–H149–Si10": 118, "H149–Si146–Si15": 103}, "imaginary_wavenumber_per_cm": 52, "stiff_vibrations_per_cm": [2181, 2186], "bonded_neighbours_Å": {"Si10": "H149 1.49, Si22 2.36, Si26 2.36, Si9 2.40", "Si15": "Si16 2.30, Si27 2.37, Si31 2.40", "Si146": "H148 1.49, Cl147 2.07, Si11 2.34", "H149": "Si10 1.49"}, "loewdin_charges_e": {"Si10": 0.16, "Si15": -0.1, "Si146": 0.49, "H149": -0.03, "mean of all atoms": 0.04}, "moments_muB": {"cell": 0.0, "Si9": -0.57, "Si146": 0.54, "Si16": 0.17}, "gap_eV": {"r²SCAN+rVV10": 0.5, "HSE06-D3(BJ)": 0.81}, "dipole_e_Å": -0.45}, {"state": "the path's end", "is": "a minimum", "energy_eV": -0.6, "lengths_Å": {"H149–Si10": 1.49, "Si146–Si15": 2.42, "Si146–H149": 4.67}, "stiff_vibrations_per_cm": [2179, 2181], "bonded_neighbours_Å": {"Si10": "H149 1.49, Si22 2.36, Si26 2.36, Si9 2.40", "Si15": "Si27 2.35, Si16 2.39, Si146 2.42, Si31 2.42", "Si146": "H148 1.49, Cl147 2.07, Si11 2.41, Si15 2.42", "H149": "Si10 1.49"}, "loewdin_charges_e": {"Si10": 0.17, "Si15": -0.01, "Si146": 0.57, "H149": -0.04, "mean of all atoms": 0.04}, "moments_muB": {"cell": 0.0, "Si9": -0.58, "Si16": 0.57}, "gap_eV": {"r²SCAN+rVV10": 0.73, "HSE06-D3(BJ)": 1.08}, "dipole_e_Å": -0.36}]}, "structures": {"about": "Positions in Å of the reacting groups and the atoms that hold them, with the vacuum along +z. The slab is periodic in its plane, so two bonded atoms may be printed a cell apart. The minima and saddles are r²SCAN+rVV10's.", "the path's start": "Si9 0.84 7.68 14.89; Si10 3.14 7.69 14.80; Si11 8.33 7.68 14.97; Si15 8.22 11.54 15.20; Si16 10.41 11.55 14.53; Si22 3.74 5.65 13.80; Si26 3.74 9.72 13.80; Si27 7.79 9.66 13.80; Si31 7.81 13.46 13.84; Si146 7.47 7.27 17.10; Cl147 7.63 5.21 17.43; H148 8.19 7.94 18.20; H149 6.02 7.59 17.16", "saddle 1": "Si9 0.92 7.68 15.00; Si10 3.36 7.69 14.91; Si11 8.17 7.70 14.99; Si15 8.20 11.54 15.18; Si16 10.40 11.55 14.54; Si22 3.76 5.68 13.77; Si26 3.76 9.69 13.75; Si27 7.78 9.67 13.75; Si31 7.80 13.46 13.83; Si146 6.43 7.51 16.57; Cl147 6.30 5.56 17.24; H148 6.45 8.39 17.76; H149 4.54 7.70 16.06", "saddle 2": "Si9 0.81 7.69 14.94; Si10 3.20 7.69 14.98; Si11 8.36 7.76 14.99; Si15 8.23 11.45 15.15; Si16 10.45 11.53 14.57; Si22 3.72 5.71 13.81; Si26 3.74 9.66 13.80; Si27 7.82 9.63 13.69; Si31 7.81 13.44 13.87; Si146 7.64 8.50 17.09; Cl147 6.23 7.27 17.96; H148 8.73 8.66 18.09; H149 3.67 7.70 16.39", "the path's end": "Si9 0.80 7.69 14.96; Si10 3.20 7.68 14.98; Si11 8.40 7.92 15.00; Si15 8.39 11.34 14.99; Si16 10.78 11.48 14.91; Si22 3.71 5.71 13.80; Si26 3.75 9.66 13.81; Si27 7.85 9.62 13.48; Si31 7.78 13.44 13.93; Si146 7.88 9.63 16.62; Cl147 5.86 9.64 17.06; H148 8.60 9.62 17.92; H149 3.66 7.66 16.40"}, "notes_on_the_results": {"doubts": ["In at least one state a bare dimer is flat, with opposed spins, where the clean face's are buckled. ", "The program warned of the lowest product in HSE06-D3(BJ) (dispersion reference change).", "The total spin changes between the path's start and saddle 1. The crossing between the spin states wasn't calculated, and may lie higher or slow the step.", "The total spin changes between saddle 1 and intermediate 1. The crossing between the spin states wasn't calculated, and may lie higher or slow the step.", "The program warned of the electronic state or energy of saddle 1 (uncompensated moments)."]}, "run_times": ["relaxations with the learned potential PET-MAD and D3(BJ) (149 atoms): 70 s on 8 vCPUs (Intel Xeon).", "r²SCAN+rVV10 relaxation in our DFT code, with the learned potential PET-MAD choosing the steps, 20 runs (149 atoms): 75 to 974 s each on 16 vCPUs (AMD EPYC, Intel Xeon).", "r²SCAN+rVV10 single point in our DFT code, with a search for lower electronic states, 37 runs (149 atoms): 123 to 1,761 s each on 16 vCPUs (AMD EPYC, AMD EPYC 9755, Intel Xeon, Intel Xeon 6975P-C).", "search for the step's paths with the learned potential PET-MAD and D3(BJ) (149 atoms): 6,901 s on 16 vCPUs (Intel Xeon).", "r²SCAN+rVV10 search for saddles and their ends in our DFT code, with the learned potential PET-MAD choosing the steps, 4 runs (149 atoms): 2,226 to 17,920 s each on 16 vCPUs (AMD EPYC).", "rev-vdW-DF2 single point in our DFT code, with a search for lower electronic states, 2 runs (149 atoms): 112 to 123 s each on 16 vCPUs (AMD EPYC, Intel Xeon 6975P-C).", "RPBE single point in our DFT code, with a search for lower electronic states, 2 runs (149 atoms): 48 to 99 s each on 16 vCPUs (AMD EPYC).", "HSE06-D3(BJ) single point in our DFT code, with a search for lower electronic states, 2 runs (149 atoms): 27 to 30 s each on one H100.", "rev-vdW-DF2 single points on 3 structures in our DFT code, with a search for lower electronic states, 2 runs (149 atoms): 611 to 1,105 s each on 16 vCPUs (AMD EPYC, Intel Xeon).", "RPBE single points on 3 structures in our DFT code, with a search for lower electronic states, 2 runs (149 atoms): 486 to 574 s each on 16 vCPUs (AMD EPYC, Intel Xeon).", "HSE06-D3(BJ) single points on 3 structures in our DFT code, with a search for lower electronic states (149 atoms): 75 s on one H200.", "r²SCAN+rVV10 force constants by finite differences in our DFT code, 7 runs (149 atoms): 1,384 to 10,473 s each on 16 vCPUs (AMD EPYC, Intel Xeon).", "HSE06-D3(BJ) single points on 3 structures in our DFT code, with a search for lower electronic states (149 atoms): 73 s on one H100.", "search for the lowest product with the learned potential PET-MAD and D3(BJ) (149 atoms): 416 s on 16 vCPUs (Intel Xeon)."]}